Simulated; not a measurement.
{"formula": "Sr3Ru2O7", "space_group": "I4/mmm", "property": "orbital make-up of the electronic states", "method": {"name": "r²SCAN, with Löwdin's projections of the states", "program": "our DFT code", "known_error": "In our tests on 61 crystals, our DFT code and VASP agreed within 0.05 eV on a centre and 1 point on a share nine times in ten, but another choice of orbitals often changes a share by 10 to 60% of itself, and typically moves a centre by 0.1 eV, or by 0.3 for an early metal's d and 0.7 for a metal's p."}, "notes": ["Our DFT code projects the states on free atoms' orbitals, made orthogonal by Löwdin's method, and our own script averages over energy, so counts and shares are approximate.", "A shell's centre is the mean energy of the middle 80% of its filled states, over all its element's atoms, and its marks are the means around their 10% and 90% points. Its count includes its share of the bonds, so a formally empty shell has one too.", "What a shell has below the lowest energy that is counted, as in the 2s bands of N, O and F, is left out, so its count can be short.", "Energies are from the Fermi level, and states are counted down to −12 eV. A shell may have gaps between its marks, so its centre is a mean and needn't be a level. Weight in a distant band can pull a mark far out, and the centre too.", "Densities of states are of both spins, and are converged to about 5%, except beside narrow peaks and in dips. Those at the Fermi level are averaged over about 0.1 eV, so beside a steep edge they take in its tail.", "The rest of the states lies in shells that aren't named, such as most elements' outer s, or in no orbital, as between the atoms. Most metals' empty p shells aren't projected on, so their neighbours' counts and shares take in part of that weight.", "The empty d shell of Sr is projected on for the shares, and not for the counts.", "The d shell of Sr is wide enough to take in part of the neighbours' states, so its weight at the Fermi level can be too high.", "The remaining notes are on the crystal's structure and ground state.", "A real form can lie above another if it is made at high pressure or temperature. DFT can also misrank two forms, as r²SCAN puts rutile above anatase, and hcp Co above bcc.", "Without a U, r²SCAN can turn an insulating oxide or halide with moments into a metal.", "r²SCAN can give a metal moments that are too large, or that the real one lacks, and can choose the wrong order."], "caution": "The crystal's structure or ground state is in some doubt; see the notes after the results.", "structure": {"cell": {"a": 3.942, "c": 20.277}, "sites": [["Sr", "2a", 0, 0, 0], ["Sr", "4e", 0, 0, 0.1837], ["Ru", "4e", 0, 0, 0.4024], ["O", "2b", 0, 0, 0.5], ["O", "4e", 0, 0, 0.3043], ["O", "8g", 0, 0.5, 0.0964]], "relaxed_in": "r²SCAN", "starting_structure": "a calculated one from the Materials Project"}, "values": {"filled_shells": {"Ru 4d": {"electrons_per_atom": 5.9, "centre_eV": -4.35, "lower_mark_eV": -7.5, "upper_mark_eV": -0.8}, "O 2p": {"electrons_per_atom": 5.1, "centre_eV": -4.41, "lower_mark_eV": -7.1, "upper_mark_eV": -2.1}}, "states_at_the_fermi_level_per_eV_per_atom": 0.18, "mean_states_per_eV_per_atom_in_ranges_from_the_fermi_level": {"−1.5 to 0 eV": 0.33, "−0.3 to 0 eV": 0.13, "0 to 0.3 eV": 0.38, "0 to 1.5 eV": 0.3}, "shares_at_the_fermi_level_percent": {"Ru 4d": 66, "O 2p": 28, "Sr 4d": 3, "the rest": 3}, "states_at_the_fermi_level_per_eV_per_atom_of_its_element": {"Sr 4d": 0.021, "Ru 4d": 0.69, "O 2p": 0.085}}, "ground_state": {"method": "r²SCAN", "program": "our DFT code", "energy_above_hull_meV_per_atom": 6, "magnetic_order": "ferromagnetic", "kind_of_order_is_decided_in_this_method": false}, "notes_on_the_results": {"notes": ["Within 1.5 eV of the Fermi level the density of states, per eV and atom and averaged over about 0.1 eV, is highest (0.62) at −0.95 eV. It stays above half of that from −1.43 to −0.68 eV. Within 1.5 eV of the Fermi level it is lowest (0.12) at the upper end of that range.", "The remaining notes are on the crystal's structure and ground state.", "The crystal lies 6 meV per atom above another structure of this formula, one from the Materials Project in space group Ccce.", "The magnetic order is undecided, since the lowest states are too close to rank with confidence.", "The ground state leaves out spin–orbit coupling, which is strong on Ru, and can change or remove the moments, and with them the order and any gap."]}, "run_times": {"this_property": ["Our DFT code, r²SCAN single point with density of states, 2 runs (12 atoms, 9×9×9 k-mesh, 17×17×17 k-mesh for the density of states, spin-polarised): 56 to 57 s each on 16 vCPUs (Intel Xeon).", "Of these, the runs added for the analysis of the shells used 15 vCPU-minutes.", "Of these, the runs added for the analysis of the Fermi level used 15 vCPU-minutes."]}}